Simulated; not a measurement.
{"material": "amorphous SiO₂/largely crystalline HfO₂ with an oxide layer of U, at 3.6×10¹⁴ cations/cm²", "family": "thinner and thicker dipole layers between amorphous silica and largely crystalline hafnia", "design": {"dopant": "U", "codopant": null, "share": 50, "cations": 4}, "added_cations_1e14_per_cm2": {"U": 3.63}, "method": "Learned potentials made this structure. NEP89 quenched the two films, and PET-MAD relaxed them, and then, with every mass set to 25 u, melted the middle of the stack at 5000 K, held it at 3200 K for 4.5 ps, cooled it to 1400 K in 9 ps and then to 100 K, and relaxed it. r²SCAN at 500 eV (PAW, Γ point, dipole correction) then relaxed it for up to 12 steps, towards 0.12 eV/Å. Atoms tagged 0 stayed where the potentials put them, and those tagged 2 moved as one body. The undoped stacks' and crystalline oxides' values were calculated beforehand in the DFT code, with the same PAW files. A threshold shift is the vacuum step of a blank, which is the same stack with a layer of HfO₂, less this stack's. The blank's layer has as many cations as this one. What HSE06 adds to the blank is taken from a blank with eight. No cell was tested for whether bonds still join the silica to the hafnia.", "check_against_measurements": "At this dose the method failed its check. With La, Al and Y, mean shifts from the blank were 0.165 V off, where predicting no shift gives 0.166, though the three came out in the measured order. From the stack with no layer, which wasn't the check's zero, they were 0.05 V off. The measured values were interpolated or scaled from other doses, and the other elements and quantities are unchecked at this one. No measured shift was compared for U.", "limits": "There is no silicon channel, gate metal or fixed charge, and the layer was put at the interface by hand. The potentials have no explicit long-range electrostatics. PET-MAD's energies favour large dipoles more than r²SCAN's do, so it probably exaggerates differences between layers. The slab's free faces can set its gap. The melt's height is fixed by an assumed volume for each oxide, which the added thickness mostly repeats.", "note": "This is one small glass. Its step scatters from glass to glass by 0.6 to 1.2 V, depending on the layer, so only the mean of many is a prediction. A state's shares are as the DFT code divides it among the atoms, and another division would give other shares.", "zero_of_the_shifts": "The blank only adds HfO₂ to HfO₂, which should shift nothing, yet its vacuum step lies 0.21 ± 0.05 V from that of the stack with no layer, for an unknown cause. So the zero of these shifts is unsure by about that much, and those from the blank were mostly more negative than the measured ones.", "threshold_shift_of_all_cells_V": {"mean": -0.295, "standard_error": 0.068, "cells": 122, "mean_from_the_stack_with_no_layer": -0.094}, "r2SCAN": {"vacuum_step_hafnia_less_silica_eV": -1.784, "slab_gap_eV": 1.925, "highest_filled_state_shares": {"O": 0.94, "Si": 0.03, "Hf": 0.01, "U": 0.03}, "lowest_empty_state_shares": {"O": 0.12, "Si": 0.0, "Hf": 0.01, "U": 0.87}, "threshold_shift_V": 0.188, "largest_force_left_eV_per_angstrom": 0.774, "dopants": {"U": {"effective_coordination_number": 4.97, "oxygen_bond_angstrom": 2.044, "share_of_its_oxygens_on_Si": 0.2, "share_of_its_oxygens_on_Hf": 0.65}}, "Si_O_Si_bridges": 43, "oxygens_on_one_Si": 10, "O_O_bonds": 0}, "structure_from_the_learned_potentials": {"cell_angstrom": [10.5, 10.5, 29.0], "elements": "O O Si O O O O O O Si Si O Si Si Si O O O Si O O O Si O O O Si Si O O Si O O O Si O Si O O Si O O O O O Si O Si O Si Si O O Si Si Si O O O O O Si O O O O Si Si O O O O Hf O O Hf Hf O O Hf O O O Hf O O O O O O O O O Hf O O O Hf Hf O O Hf O Hf O O Hf O Hf O Hf O O O Hf O Hf Hf O O O O O Hf Hf O Hf Hf Hf Hf O O O O O O Hf O O O O Hf O O O O O U O O O O O O O O U O U U", "tags": "0111101110000010111110111110000101101110001000100110001101101110110101012112212111112221121122221122211112222121211112222211211211111122112222221111111111111111", "positions_angstrom": [[4.499, 5.243, 8.304], [1.934, 2.575, 9.997], [3.522, 4.324, 12.475], [6.028, 1.609, 12.844], [4.647, 10.234, 12.461], [5.368, 9.921, 8.134], [6.171, 6.942, 15.471], [9.615, 0.321, 10.262], [10.428, 6.272, 10.546], [0.792, 3.009, 8.955], [7.914, 2.068, 6.68], [8.447, 5.785, 8.814], [2.76, 0.124, 5.94], [0.438, 2.083, 6.17], [8.929, 6.705, 10.053], [2.792, 8.955, 5.527], [1.659, 7.091, 12.413], [8.989, 8.312, 9.78], [1.312, 7.129, 10.842], [6.286, 8.905, 10.97], [7.011, 9.585, 14.219], [0.823, 3.657, 5.785], [5.092, 10.018, 10.906], [5.8, 0.835, 10.159], [7.747, 6.557, 11.159], [8.086, 2.356, 11.308], [1.781, 2.399, 11.624], [3.788, 9.513, 8.328], [1.086, 4.467, 8.236], [6.609, 2.054, 5.675], [2.963, 7.455, 6.358], [5.234, 6.756, 10.251], [4.731, 3.863, 6.05], [7.481, 3.795, 13.485], [4.047, 5.756, 9.826], [4.02, 1.155, 5.522], [2.506, 6.827, 13.766], [2.935, 1.417, 12.155], [5.936, 7.113, 12.865], [8.201, 5.135, 7.357], [9.337, 1.757, 5.927], [6.716, 5.608, 6.788], [0.256, 1.919, 11.933], [8.079, 3.522, 7.384], [2.84, 0.066, 7.559], [6.01, 0.874, 8.55], [4.097, 4.578, 10.949], [5.057, 2.26, 6.208], [9.622, 5.495, 6.586], [9.541, 1.844, 10.834], [7.433, 2.318, 12.793], [3.342, 8.028, 7.835], [1.396, 0.926, 5.48], [5.08, 5.308, 6.775], [4.375, 1.454, 13.058], [6.318, 7.317, 11.307], [7.493, 1.018, 7.871], [4.303, 3.162, 13.228], [3.407, 8.067, 14.264], [1.676, 6.366, 6.374], [2.569, 6.49, 9.992], [3.995, 0.439, 16.106], [9.871, 2.954, 9.696], [4.261, 6.503, 5.977], [3.786, 9.587, 9.974], [8.508, 1.299, 13.498], [0.707, 5.04, 6.724], [9.865, 9.293, 10.772], [0.707, 1.94, 7.752], [3.56, 5.632, 13.412], [5.08, 1.998, 7.821], [4.418, 1.549, 17.274], [9.059, 4.742, 21.981], [2.372, 7.415, 18.943], [9.034, 10.271, 19.837], [3.808, 2.156, 23.087], [7.308, 2.157, 23.089], [1.961, 3.878, 12.272], [5.557, 6.105, 23.462], [0.039, 5.186, 15.549], [0.514, 0.291, 14.485], [5.341, 7.412, 19.183], [9.086, 7.515, 19.594], [9.047, 9.011, 18.111], [0.304, 8.879, 21.705], [9.06, 3.3, 23.511], [3.807, 8.878, 21.702], [2.432, 0.055, 16.467], [9.06, 2.34, 19.558], [3.812, 6.157, 21.503], [1.468, 6.376, 14.928], [7.38, 7.854, 17.844], [7.302, 8.877, 21.704], [9.052, 9.991, 21.988], [7.306, 6.158, 21.503], [9.053, 0.857, 23.461], [1.838, 10.174, 19.856], [0.378, 6.415, 19.275], [5.555, 9.995, 21.991], [7.312, 3.628, 21.695], [2.057, 3.298, 23.504], [0.382, 1.331, 19.431], [0.876, 3.412, 15.155], [5.363, 8.406, 14.282], [7.253, 2.574, 17.785], [0.308, 6.159, 21.502], [5.56, 4.745, 21.98], [5.556, 0.86, 23.468], [0.304, 7.402, 23.091], [0.205, 2.652, 17.691], [3.806, 7.403, 23.091], [0.233, 0.045, 17.837], [9.052, 8.546, 23.516], [5.6, 4.97, 19.863], [8.997, 3.854, 18.088], [9.22, 8.906, 15.893], [7.269, 6.449, 19.361], [0.306, 2.155, 23.085], [2.055, 6.103, 23.458], [3.81, 3.627, 21.693], [2.056, 0.856, 23.458], [0.304, 0.908, 21.502], [4.99, 9.604, 16.153], [7.374, 1.136, 19.408], [7.302, 7.402, 23.092], [10.485, 5.336, 17.577], [3.826, 1.01, 19.379], [2.055, 9.99, 21.986], [5.761, 9.107, 18.073], [3.752, 6.043, 19.425], [7.37, 10.37, 17.855], [5.462, 2.287, 19.52], [5.808, 4.122, 15.767], [9.452, 9.21, 12.352], [3.813, 0.908, 21.504], [2.055, 8.546, 23.514], [1.884, 9.236, 18.06], [1.975, 5.105, 19.905], [7.303, 0.908, 21.505], [0.308, 3.628, 21.691], [5.553, 8.549, 23.52], [2.059, 4.742, 21.98], [9.056, 6.105, 23.46], [5.558, 3.302, 23.506], [4.045, 1.038, 14.632], [9.177, 1.095, 15.958], [3.827, 9.7, 18.421], [7.229, 5.288, 14.919], [5.751, 10.242, 19.854], [8.782, 4.111, 16.013], [8.961, 6.144, 14.53], [0.891, 8.691, 10.532], [0.297, 7.974, 17.867], [9.085, 5.019, 19.785], [3.974, 4.73, 17.822], [7.253, 5.113, 17.858], [0.556, 1.555, 15.973], [2.221, 2.125, 19.338], [8.941, 10.021, 14.324], [5.553, 3.606, 17.808]]}, "structure_after_r2SCAN": {"cell_angstrom": [10.5, 10.5, 29.0], "elements": "O O Si O O O O O O Si Si O Si Si Si O O O Si O O O Si O O O Si Si O O Si O O O Si O Si O O Si O O O O O Si O Si O Si Si O O Si Si Si O O O O O Si O O O O Si Si O O O O Hf O O Hf Hf O O Hf O O O Hf O O O O O O O O O Hf O O O Hf Hf O O Hf O Hf O O Hf O Hf O Hf O O O Hf O Hf Hf O O O O O Hf Hf O Hf Hf Hf Hf O O O O O O Hf O O O O Hf O O O O O U O O O O O O O O U O U U", "tags": "0111101110000010111110111110000101101110001000100110001101101110110101012112212111112221121122221122211112222121211112222211211211111122112222221111111111111111", "positions_angstrom": [[4.499, 5.243, 8.304], [1.961, 2.56, 9.974], [3.465, 4.509, 12.405], [5.866, 1.678, 12.71], [4.742, 9.921, 12.408], [5.368, 9.921, 8.134], [6.162, 6.696, 15.264], [9.662, 0.359, 10.135], [10.463, 6.333, 10.508], [0.792, 3.009, 8.955], [7.914, 2.068, 6.68], [8.447, 5.785, 8.814], [2.76, 0.124, 5.94], [0.438, 2.083, 6.17], [8.958, 6.732, 10.006], [2.792, 8.955, 5.527], [1.556, 7.343, 12.388], [9.01, 8.322, 9.643], [1.324, 7.226, 10.785], [6.398, 8.91, 10.755], [7.116, 9.298, 14.202], [0.823, 3.657, 5.785], [5.148, 9.952, 10.83], [5.784, 0.834, 10.161], [7.811, 6.611, 11.156], [8.117, 2.252, 11.326], [1.822, 2.42, 11.588], [3.788, 9.513, 8.328], [1.086, 4.467, 8.236], [6.609, 2.054, 5.675], [2.963, 7.455, 6.358], [5.311, 6.76, 10.13], [4.731, 3.863, 6.05], [7.409, 3.728, 13.439], [4.072, 5.806, 9.784], [4.02, 1.155, 5.522], [2.41, 6.987, 13.717], [3.083, 1.535, 12.144], [5.826, 7.223, 12.7], [8.201, 5.135, 7.357], [9.337, 1.757, 5.927], [6.716, 5.608, 6.788], [0.323, 1.866, 11.911], [8.079, 3.522, 7.384], [2.84, 0.066, 7.559], [6.01, 0.874, 8.55], [4.106, 4.622, 10.913], [5.057, 2.26, 6.208], [9.622, 5.495, 6.586], [9.584, 1.828, 10.818], [7.371, 2.252, 12.758], [3.342, 8.028, 7.835], [1.396, 0.926, 5.48], [5.08, 5.308, 6.775], [4.328, 1.871, 13.166], [6.366, 7.35, 11.189], [7.493, 1.018, 7.871], [4.283, 3.483, 13.345], [3.302, 8.179, 14.319], [1.676, 6.366, 6.374], [2.613, 6.551, 10.033], [3.999, 0.431, 16.026], [9.897, 2.998, 9.744], [4.261, 6.503, 5.977], [3.787, 9.563, 9.973], [8.272, 1.152, 13.544], [0.707, 5.04, 6.724], [9.893, 9.321, 10.592], [0.707, 1.94, 7.752], [3.468, 5.857, 13.245], [5.08, 1.998, 7.821], [4.408, 1.513, 17.208], [9.062, 4.668, 21.846], [2.381, 7.354, 18.806], [9.055, 10.205, 19.707], [3.811, 2.081, 22.952], [7.311, 2.082, 22.954], [1.957, 3.908, 12.234], [5.56, 6.03, 23.327], [0.064, 5.126, 15.454], [0.478, 0.219, 14.344], [5.34, 7.344, 19.006], [9.069, 7.437, 19.467], [9.049, 8.926, 18.0], [0.307, 8.805, 21.57], [9.063, 3.226, 23.376], [3.81, 8.804, 21.567], [2.427, 0.036, 16.313], [9.091, 2.266, 19.452], [3.814, 6.082, 21.368], [1.421, 6.385, 14.849], [7.383, 7.782, 17.694], [7.305, 8.803, 21.569], [9.055, 9.917, 21.853], [7.308, 6.084, 21.368], [9.056, 0.782, 23.326], [1.867, 10.084, 19.714], [0.381, 6.338, 19.155], [5.558, 9.92, 21.856], [7.315, 3.554, 21.56], [2.06, 3.223, 23.37], [0.39, 1.24, 19.313], [0.877, 3.331, 15.023], [5.191, 8.653, 13.891], [7.278, 2.505, 17.737], [0.311, 6.084, 21.367], [5.563, 4.67, 21.845], [5.559, 0.785, 23.332], [0.307, 7.327, 22.956], [0.212, 2.57, 17.551], [3.809, 7.328, 22.956], [0.254, -0.028, 17.702], [9.054, 8.472, 23.381], [5.612, 4.898, 19.702], [8.997, 3.761, 18.002], [9.258, 8.859, 15.854], [7.265, 6.381, 19.206], [0.309, 2.081, 22.95], [2.058, 6.028, 23.323], [3.813, 3.552, 21.558], [2.059, 0.782, 23.323], [0.306, 0.833, 21.367], [5.026, 9.641, 15.96], [7.385, 1.057, 19.29], [7.305, 7.328, 22.957], [10.472, 5.245, 17.466], [3.813, 0.908, 19.266], [2.058, 9.915, 21.851], [5.771, 9.044, 17.894], [3.745, 5.994, 19.285], [7.379, 10.301, 17.734], [5.456, 2.211, 19.449], [5.777, 3.882, 15.811], [9.481, 9.23, 12.176], [3.816, 0.833, 21.369], [2.058, 8.471, 23.379], [1.892, 9.152, 17.913], [1.973, 5.046, 19.769], [7.306, 0.834, 21.37], [0.311, 3.553, 21.556], [5.556, 8.475, 23.385], [2.062, 4.667, 21.845], [9.059, 6.03, 23.325], [5.561, 3.228, 23.371], [4.05, 1.142, 14.577], [9.203, 0.988, 15.854], [3.834, 9.637, 18.222], [7.272, 5.167, 14.988], [5.742, 10.156, 19.701], [8.794, 3.966, 15.869], [9.003, 6.115, 14.565], [0.923, 8.759, 10.345], [0.303, 7.897, 17.774], [9.068, 4.943, 19.658], [3.954, 4.693, 17.7], [7.284, 5.064, 17.664], [0.544, 1.486, 15.857], [2.222, 2.038, 19.221], [8.981, 9.842, 14.191], [5.528, 3.531, 17.772]]}, "run_times": ["melt and quench of 2 cells with the learned potential PET-MAD, 64 runs (160 atoms): 1,976 to 4,891 s each on 4 vCPUs (AMD EPYC, Intel Xeon).", "r²SCAN relaxation, 128 runs (160 atoms): 357 to 4,882 s each on 16 vCPUs (AMD EPYC, Intel Xeon).", "HSE06 single point, 4 runs (160 atoms): 571 to 777 s each on 16 vCPUs (AMD EPYC)."]}